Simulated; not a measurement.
{"formula": "Ba2PtRhO6", "space_group": "C2/m", "property": "electric field gradients and quadrupole couplings", "method": {"name": "r²SCAN", "program": "dft", "known_error": "In our tests on 74 crystals, none a known magnet or with a U, 83 quadrupole couplings lay typically 10% from the measured ones, but small ones can be far off, and in four salts with nearly degenerate d orbitals Fe's Mössbauer splittings were mostly 1.6 to 3 times too large."}, "notes": ["The gradients are for atoms at rest. Vzz is the tensor's principal value of largest size. A coupling is the size of eQVzz/h, for the isotope's tabulated quadrupole moment Q (Stone, IAEA, INDC(NDS)-0833, 2021). A site's number counts its element's sites in the structure's order.", "Spin–orbit coupling is left out, which can move the gradients at and beside Pt. In our tests it moved some heavy elements' by next to nothing, and Bi's in Bi₂Se₃ by over half.", "The gradients are those of the magnetic state, whose order, uneven filling of the orbitals or slight distortion can give a site a gradient or an asymmetry that the structure's symmetry forbids. Where it makes a site's atoms differ, the largest is given. An NQR line leaves out the hyperfine field of that order, which would split it.", "The remaining notes are on the crystal's structure and ground state.", "Without a U, r²SCAN can turn an insulating oxide or halide with moments into a metal.", "The magnetic orders were compared without spin–orbit coupling, which is strong on Rh, and can change which is lowest.", "r²SCAN can give a metal moments that are too large, or that the real one lacks, and can choose the wrong order."], "caution": "Some of these results are doubtful; see the notes after them.", "values": {"sites": {"Ba1": {"Vzz_1e21_V_per_m2": 10.1, "asymmetry": 0.6, "isotope": "137Ba", "quadrupole_coupling_size_MHz": 57.8, "highest_NQR_line_MHz": 30.6}, "Ba2": {"Vzz_1e21_V_per_m2": 6.17, "asymmetry": 0.24, "isotope": "137Ba", "quadrupole_coupling_size_MHz": 35.2, "highest_NQR_line_MHz": 17.8}, "Pt": {"Vzz_1e21_V_per_m2": null}, "Rh1": {"Vzz_1e21_V_per_m2": -11.7, "asymmetry": 0.74}, "Rh2": {"Vzz_1e21_V_per_m2": -2.26, "asymmetry": 0.62}, "O1": {"Vzz_1e21_V_per_m2": 14.2, "asymmetry": 0.22, "Vzz_axis": "towards a neighbouring Pt", "isotope": "17O", "quadrupole_coupling_size_MHz": 8.82, "highest_NQR_line_MHz": 2.62}, "O2": {"Vzz_1e21_V_per_m2": -10.6, "asymmetry": 0.86, "Vzz_axis": "along b", "isotope": "17O", "quadrupole_coupling_size_MHz": 6.58, "highest_NQR_line_MHz": 1.78}, "O3": {"Vzz_1e21_V_per_m2": 14.8, "asymmetry": 0.04, "Vzz_axis": "along its bonds to Pt and Rh", "isotope": "17O", "quadrupole_coupling_size_MHz": 9.19, "highest_NQR_line_MHz": 2.75}, "O4": {"Vzz_1e21_V_per_m2": -11.6, "asymmetry": 0.71, "Vzz_axis": "at 90° to its shortest bond (to Pt)", "isotope": "17O", "quadrupole_coupling_size_MHz": 7.17, "highest_NQR_line_MHz": 1.99}}}, "structure": {"cell": {"a": 9.936, "b": 5.686, "c": 10.273, "beta": 106.1}, "sites": [["Ba", "4i", 0.1236, 0, 0.388], ["Ba", "4i", 0.2966, 0, 0.8618], ["Pt", "4i", 0.3953, 0, 0.224], ["Rh", "2a", 0, 0, 0], ["Rh", "2d", 0, 0.5, 0.5], ["O", "4i", 0.1791, 0, 0.1548], ["O", "4i", 0.4073, 0, 0.6524], ["O", "8j", 0.0878, 0.2487, 0.9127], ["O", "8j", 0.1241, 0.2711, 0.6321]], "relaxed_in": "r²SCAN", "starting_structure": "a calculated one from the Alexandria database"}, "ground_state": {"method": "r²SCAN", "program": "dft", "energy_above_hull_meV_per_atom": 49, "magnetic_order": "ferromagnetic", "kind_of_order_is_decided_in_this_method": false}, "notes_on_the_results": {"notes": ["In 10²¹ V/m², Vzz comes out as −1.55 (asymmetry 0.24) at Pt. That isn't given as a value, since it's what is left of large parts that cancel, on which our codes have disagreed.", "By Löwdin's projections, O1's p orbital along the axis of Vzz holds 1.43 electrons, and the two across it 1.73 each on average; O3's p orbital along the axis of Vzz holds 1.43 electrons, and the two across it 1.74 each on average; O4's p orbital along the axis of Vzz holds 1.80 electrons, and the two across it 1.54 each on average. These counts move charge from anions to cations, so they compare only between sites with like neighbours, and to about 0.03 electron. In our tests such counts followed large changes of a gradient, but not always those of about 10%.", "At Ba1, Ba2, Rh1 and Rh2, a coarser mesh of k-points may change the gradient by up to a quarter, or by 0.04 × 10²¹ V/m² where it is small.", "Where the asymmetry is near 1, Vzz's sign and axis say little.", "The remaining notes are on the crystal's structure and ground state.", "The crystal's relaxation began in space group R-3m with 20 atoms in the primitive cell, and didn't keep that symmetry.", "The magnetic order is undecided, since an order that lay near or below parallel spins in rougher runs has no final run on this structure.", "The ground state's Fermi level lies about 0.5 eV below a gap of about 0.4 eV, with 2 holes between them for every 20 atoms."]}, "run_times": {"this_property": ["r²SCAN single point with electric field gradients, 2 runs (40 atoms, spin-polarised): 2.0 min (200 k-points) and 2.2 min (96 k-points) on 16 vCPUs.", "r²SCAN single point (40 atoms, 196 k-points, spin-polarised): 4.7 min on 16 vCPUs (Intel Xeon).", "Together these used 2.4 vCPU-hours."]}}